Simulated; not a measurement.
{"formula": "SnF4", "space_group": "Cmmm", "property": "electric field gradients and quadrupole couplings", "method": {"name": "r²SCAN+rVV10", "program": "dft", "known_error": "In our tests on 74 crystals, 83 quadrupole couplings of various elements lay typically 10% from the measured ones, and within 25% four times in five, though small ones can be far off."}, "notes": ["The gradients are for atoms at rest. Vzz is the tensor's principal value of largest size. A site's number counts its element's sites in the structure's order.", "Spin–orbit coupling is left out, which can move the gradients at and beside Sn. In our tests it moved some heavy elements' by next to nothing, and Bi's in Bi₂Se₃ by over half.", "The remaining notes are on the crystal's structure and ground state.", "The gap of a halide in r²SCAN+rVV10 is typically 25 to 35% too narrow, by our tests."], "caution": "Some of these results are doubtful; see the notes after them.", "values": {"sites": {"Sn": {"Vzz_1e21_V_per_m2": -23.3, "asymmetry": 0.89}, "F1": {"Vzz_1e21_V_per_m2": 11.8, "asymmetry": 0.71, "Vzz_axis": "along c"}, "F2": {"Vzz_1e21_V_per_m2": 15.8, "asymmetry": 0.13, "Vzz_axis": "along b (towards a neighbouring Sn)"}}}, "structure": {"cell": {"a": 5.525, "b": 6.893, "c": 3.312}, "sites": [["Sn", "2a", 0, 0, 0], ["F", "4h", 0.2223, 0, 0.5], ["F", "4i", 0, 0.2752, 0]], "relaxed_in": "r²SCAN+rVV10", "starting_structure": "a calculated one from the Open Quantum Materials Database"}, "ground_state": {"method": "r²SCAN+rVV10", "program": "dft", "energy_above_hull_meV_per_atom": 70, "magnetic_order": "none"}, "notes_on_the_results": {"notes": ["By Löwdin's projections, F1's p orbital along the axis of Vzz holds 1.75 electrons, and the two across it 1.92 each on average; F2's p orbital along the axis of Vzz holds 1.72 electrons, and the two across it 1.94 each on average. These counts move charge from anions to cations, so they compare only between sites with like neighbours, and to about 0.03 electron. In our tests such counts followed large changes of a gradient, but not always those of about 10%.", "Where the asymmetry is near 1, Vzz's sign and axis say little.", "The remaining notes are on the crystal's structure and ground state.", "The crystal lies 70 meV per atom above another structure of this formula, a measured one (COD 1528582) in space group I4/mmm."]}, "run_times": {"this_property": ["r²SCAN+rVV10 single point with electric field gradients (5 atoms, 588 k-points): 7 s on 4 vCPUs (AMD EPYC).", "r²SCAN+rVV10 single point (5 atoms, 588 k-points): 8 s on 4 vCPUs (AMD EPYC).", "Together these used 60 vCPU-seconds."]}}